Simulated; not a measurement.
{"formula": "CsRu(PO4)2", "space_group": "P-3", "property": "relaxed structure and formation energy", "method": {"name": "r²SCAN", "program": "dft", "known_error": "On oxides and halides in our tests, it missed measured formation enthalpies by 0.07 eV per atom and volumes by 1% on average. Its competing phases and elements may have used any of our builds. Put on one zero, their energies agreed within 0.13 meV per atom in nine of ten, but about one magnetic run in fifty ended in another state."}, "notes": ["A learned potential took the relaxation's first steps, and DFT finished it. No distortion of lower symmetry was looked for, except any that an order of spins or orbitals brings, so the crystal may be unstable against one.", "The hull is built from a list of measured and predicted phases of these elements, in the same method. Most of those were relaxed by a learned potential and then loosely by DFT, which in a few left the potential's cell as it was.", "In our tests the cohesive energies of 22 transition metals missed by 0.4 eV per atom on average, and a compound carries its elements' errors in proportion.", "A label such as O1 counts that element's sites, in the structure's order.", "The formation energy is relative to bcc Cs, hcp Ru, black P (measured enthalpies usually start from red P or else from white P, which lies higher) and O₂ molecules.", "Its gap is called direct or indirect in the zone of the magnetic cell, which is twice as large as the crystal's primitive cell and folds its bands.", "The calculation leaves out spin–orbit coupling, which is strong on Ru, and can change or remove the moments, and with them the order and any gap.", "r²SCAN can choose the wrong magnetic order, or give one to a crystal that really has none."], "caution": "Some of these results are doubtful; see the notes after them.", "structure": {"cell": {"a": 4.852, "c": 9.147}, "sites": [["Cs", "1a", 0, 0, 0], ["Ru", "1b", 0, 0, 0.5], ["P", "2d", "1/3", "2/3", 0.3155], ["O", "2d", "1/3", "2/3", 0.1532], ["O", "6g", 0.0565, 0.3484, 0.377]], "relaxed_in": "r²SCAN", "before_relaxation": {"source": "a calculated one, made by putting other elements into a structure from the Materials Project or the Crystallography Open Database and relaxing it with the learned potential PET-OMat", "space_group": "P-3", "cell": {"a": 4.916, "c": 9.288}, "sites": [["Cs", "1a", 0, 0, 0], ["Ru", "1b", 0, 0, 0.5], ["P", "2d", "1/3", "2/3", 0.3172], ["O", "2d", "1/3", "2/3", 0.1555], ["O", "6g", 0.059, 0.3483, 0.3776]]}}, "values": {"formation_energy_eV_per_atom": -2.004, "energy_above_hull_meV_per_atom": 0, "cohesive_energy_eV_per_atom": 5.04, "band_gap_eV": 0.9, "gap_is_direct": false, "least_direct_gap_eV": 1.04, "density_g_per_cm3": 3.77, "volume_Å3_per_atom": 15.54, "magnetic_order": "antiferromagnetic", "kind_of_order_is_decided_in_this_method": true, "net_moment_μB_per_formula_unit": 0.0, "dimensions_of_bonding": 3, "is_polar": false, "nearest_neighbours_Å": {"P–O": 1.48, "Ru–O": 1.93, "Cs–O": 3.13}, "neighbours": {"Cs": "6 O at 3.13 Å [CsO₆ octahedron, angles 78 to 102°; 6 more O at 3.79 Å]", "Ru": "6 O at 1.93 Å [RuO₆ octahedron]", "P": "4 O (1 at 1.48 and 3 at 1.56 Å)", "O1": "1 P at 1.48 Å and 3 Cs at 3.13 Å", "O2": "1 P at 1.56 Å and 1 Ru at 1.93 Å (P–O–Ru 139°)"}, "lowest_mixture_of_other_formulas": [{"formula": "RuO(PO4)", "space_group": "C2/c", "share_of_atoms": 0.583, "formation_energy_eV_per_atom": -1.666, "structure_is_from": "our own calculations"}, {"formula": "CsPO3", "space_group": "P2_1/c", "share_of_atoms": 0.417, "formation_energy_eV_per_atom": -2.452, "structure_is_from": "the Materials Project"}], "energy_above_that_mixture_meV_per_atom": -10}, "notes_on_the_results": {"notes": ["Through its 6 O, Ru shares corners with 6 P. Through its 4 O, P shares corners with 3 Ru. That count leaves out Cs.", "Another structure of this formula, one from Alexandria in space group R-3, lies 1 meV per atom above the crystal, which counts as a tie, and has nearly the same volume.", "A non-collinear magnetic order, of which none was calculated, is likely to be lower.", "Without a U, the gap in r²SCAN of a compound with moments on an open d shell can be several times too narrow."]}, "run_times": {"relaxation_and_ground_state": ["r²SCAN single point, 4 runs (12 atoms): from 9 s (150 k-points, light settings) to 21 s (75 k-points, spin-polarised) on 4 vCPUs (Intel Xeon), summing to 61 s.", "r²SCAN single point, 6 runs (spin-polarised): from 9 s (24 atoms, 72 k-points, light settings) to 50 s (24 atoms, 128 k-points) on 16 vCPUs, summing to 2.0 min.", "r²SCAN relaxation, 2 runs (spin-polarised): 16 s (12 atoms, 150 k-points, 5 steps) and 33 s (24 atoms, 54 k-points, 6 steps) on 16 vCPUs (Intel Xeon).", "r²SCAN single point with band energies, 3 runs (24 atoms, 128 k-points, spin-polarised): from 38 s (bands at 37 k-points) to 76 s (bands at 214 k-points) on 16 vCPUs (Intel Xeon), summing to 2.7 min.", "Together these used 92 vCPU-minutes."]}}